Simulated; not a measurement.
{"material": "amorphous SiO₂/largely crystalline HfO₂ with an oxide layer of 50% Ga and 50% In, at 10.9×10¹⁴ cations/cm²", "family": "thinner and thicker dipole layers between amorphous silica and largely crystalline hafnia", "design": {"dopant": "In", "codopant": "Ga", "share": 50, "cations": 12}, "added_cations_1e14_per_cm2": {"Ga": 5.44, "In": 5.44}, "method": "Learned potentials made this structure. NEP89 quenched the two films, and PET-MAD relaxed them, and then, with every mass set to 25 u, melted the middle of the stack at 5000 K, held it at 3200 K for 4.5 ps, cooled it to 1400 K in 9 ps and then to 100 K, and relaxed it. r²SCAN at 500 eV (PAW, Γ point, dipole correction) then relaxed it for up to 12 steps, towards 0.12 eV/Å. Atoms tagged 0 stayed where the potentials put them, and those tagged 2 moved as one body. The undoped stacks' and crystalline oxides' values were calculated beforehand in the DFT code, with the same PAW files. A threshold shift is the vacuum step of a blank, which is the same stack with a layer of HfO₂, less this stack's. The blank's layer has as many cations as this one. What HSE06 adds to the blank is taken from a blank with eight. No cell was tested for whether bonds still join the silica to the hafnia.", "check_against_measurements": "At this dose the method failed its check. With La, Al and Y, mean shifts from the blank were 0.37 V off, where predicting no shift gives 0.29, though the three came out in the measured order. From the stack with no layer, which wasn't the check's zero, they were 0.20 V off. The measured values were interpolated or scaled from other doses, and the other elements and quantities are unchecked at this one. No measured shift was compared for Ga. No measured shift was compared for In.", "limits": "There is no silicon channel, gate metal or fixed charge, and the layer was put at the interface by hand. The potentials have no explicit long-range electrostatics. PET-MAD's energies favour large dipoles more than r²SCAN's do, so it probably exaggerates differences between layers. The slab's free faces can set its gap. The melt's height is fixed by an assumed volume for each oxide, which the added thickness mostly repeats.", "note": "This is one small glass. Its step scatters from glass to glass by 0.6 to 1.2 V, depending on the layer, so only the mean of many is a prediction. A state's shares are as the DFT code divides it among the atoms, and another division would give other shares.", "zero_of_the_shifts": "The blank only adds HfO₂ to HfO₂, which should shift nothing, yet its vacuum step lies 0.41 ± 0.05 V from that of the stack with no layer, for an unknown cause. So the zero of these shifts is unsure by about that much, and those from the blank were mostly more negative than the measured ones. This layer's mean shift is negative from the blank and positive from the stack with no layer, so the calculation doesn't show which way it moves a threshold.", "threshold_shift_of_all_cells_V": {"mean": -0.045, "standard_error": 0.074, "cells": 126, "mean_from_the_stack_with_no_layer": 0.359}, "r2SCAN": {"vacuum_step_hafnia_less_silica_eV": -2.442, "slab_gap_eV": 2.899, "highest_filled_state_shares": {"O": 0.95, "Si": 0.03, "Hf": 0.0, "In": 0.0, "Ga": 0.02}, "lowest_empty_state_shares": {"O": 0.55, "Si": 0.02, "Hf": 0.07, "In": 0.31, "Ga": 0.05}, "threshold_shift_V": 0.892, "largest_force_left_eV_per_angstrom": 0.052, "dopants": {"Ga": {"effective_coordination_number": 4.03, "oxygen_bond_angstrom": 1.859, "share_of_its_oxygens_on_Si": 0.46, "share_of_its_oxygens_on_Hf": 0.54}, "In": {"effective_coordination_number": 4.93, "oxygen_bond_angstrom": 2.132, "share_of_its_oxygens_on_Si": 0.42, "share_of_its_oxygens_on_Hf": 0.58}}, "Si_O_Si_bridges": 39, "oxygens_on_one_Si": 18, "O_O_bonds": 0}, "structure_from_the_learned_potentials": {"cell_angstrom": [10.5, 10.5, 30.0], "elements": "O Si Si O O O Si O O O O Si O Si Si O Si Si O O O Si Si O O O O O O O O O Si O O O Si Si O O O Si O O O O Si O Si O Si O O O O Si O O Si Si O O Si Si O O Si O Si O O O Hf O O Hf O O Hf O O O Hf Hf Hf O O Hf O O Hf O O Hf O O O Hf O O O O O O Hf Hf O O O O O O O O O O O Hf Hf O O O O O O Hf Hf O O Hf O O Hf Hf Hf O O O O Hf O Hf Hf Hf In Ga O In Ga Ga O O O O O In O Ga O Ga In In O O O O In O Ga O O O O O", "tags": "110111100111101011111011101101111001010000000011000001100111110010010000122122112221122122111222111111122111211212221221112122122211222221111221111111111111111111111111111111", "positions_angstrom": [[3.201, 3.521, 11.652], [2.11, 8.365, 9.366], [0.545, 3.571, 8.87], [1.908, 1.33, 11.833], [10.327, 4.223, 10.22], [7.883, 2.257, 14.375], [3.429, 1.49, 15.57], [4.433, 6.752, 5.284], [5.133, 9.379, 5.78], [8.457, 9.025, 10.251], [4.809, 5.458, 9.524], [9.867, 4.07, 11.81], [7.909, 0.257, 12.536], [8.955, 9.348, 6.92], [6.035, 6.639, 12.858], [5.259, 4.156, 5.339], [0.763, 8.097, 11.996], [8.404, 7.592, 10.942], [1.845, 7.086, 12.63], [1.629, 2.553, 9.505], [10.216, 1.05, 13.381], [8.358, 6.497, 8.174], [3.049, 6.898, 13.745], [6.214, 1.991, 12.08], [4.051, 1.747, 10.088], [4.256, 7.725, 7.721], [8.763, 6.556, 9.749], [8.849, 5.171, 12.503], [6.817, 6.023, 8.097], [7.006, 6.65, 14.18], [9.651, 7.626, 12.105], [9.009, 4.977, 15.263], [6.825, 0.693, 11.343], [9.848, 2.943, 7.896], [9.446, 10.3, 8.134], [5.82, 5.012, 12.675], [4.066, 5.213, 5.718], [2.658, 2.233, 10.71], [5.896, 3.523, 7.75], [5.955, 1.586, 5.824], [10.474, 4.151, 5.607], [6.244, 3.152, 6.204], [1.408, 8.662, 7.957], [2.59, 8.597, 5.716], [10.284, 9.016, 5.995], [8.441, 7.936, 7.494], [8.684, 1.565, 13.11], [10.283, 0.371, 10.68], [6.064, 0.06, 6.438], [7.864, 3.404, 6.017], [1.165, 8.214, 6.424], [2.559, 4.74, 5.27], [1.379, 4.453, 7.773], [7.8, 0.976, 10.015], [4.538, 7.276, 13.119], [1.242, 4.994, 6.221], [0.971, 6.608, 6.253], [2.621, 6.798, 9.387], [0.565, 0.476, 12.099], [9.017, 10.452, 9.717], [5.748, 10.102, 10.914], [6.864, 4.098, 10.062], [9.262, 3.897, 6.682], [3.867, 6.323, 8.51], [3.146, 9.49, 9.776], [5.434, 0.229, 7.938], [4.122, 8.143, 6.123], [0.886, 8.267, 10.422], [6.134, 4.733, 8.811], [9.126, 5.378, 7.324], [7.634, 10.082, 6.281], [3.843, 5.244, 7.317], [2.115, 0.003, 20.613], [5.617, 7.649, 22.913], [5.616, 10.373, 22.72], [7.236, 2.263, 19.23], [9.116, 7.649, 22.912], [7.368, 5.163, 24.675], [7.418, 7.562, 18.837], [7.464, 6.241, 20.969], [9.119, 10.372, 22.72], [0.366, 2.722, 24.725], [9.116, 3.87, 24.302], [9.08, 4.954, 20.559], [3.865, 2.395, 19.179], [3.865, 5.164, 24.675], [9.114, 2.398, 22.912], [0.884, 9.414, 15.743], [3.866, 7.972, 24.727], [7.366, 2.721, 24.73], [9.229, 10.282, 20.68], [7.352, 0.779, 20.977], [2.439, 0.23, 15.586], [9.118, 9.119, 24.303], [0.367, 7.971, 24.726], [0.367, 10.414, 24.677], [5.732, 6.25, 19.108], [2.156, 4.939, 20.514], [8.693, 3.778, 18.779], [7.584, 6.076, 17.351], [3.568, 2.267, 17.046], [3.924, 0.927, 21.062], [0.298, 6.334, 21.08], [0.365, 5.164, 24.675], [2.117, 3.869, 24.301], [9.464, 4.947, 17.169], [2.127, 6.575, 19.295], [10.009, 0.022, 16.493], [7.366, 10.412, 24.677], [5.653, 3.663, 18.754], [7.324, 3.61, 20.839], [9.118, 5.123, 22.717], [2.544, 3.992, 18.724], [2.117, 10.372, 22.72], [5.617, 5.123, 22.719], [5.617, 2.398, 22.914], [0.382, 3.877, 20.476], [5.617, 3.87, 24.302], [7.366, 6.534, 23.201], [0.564, 9.175, 20.654], [2.603, 2.756, 14.795], [0.266, 1.121, 21.065], [2.117, 2.398, 22.912], [5.531, 1.142, 19.173], [3.866, 2.722, 24.728], [3.866, 1.283, 23.203], [5.706, 4.862, 20.624], [7.367, 7.971, 24.729], [2.116, 5.123, 22.718], [2.117, 9.119, 24.302], [6.082, 3.909, 15.622], [3.924, 3.734, 20.778], [0.366, 6.533, 23.201], [5.617, 9.12, 24.303], [0.365, 1.283, 23.202], [2.116, 7.65, 22.91], [3.866, 10.413, 24.678], [5.768, 8.698, 19.876], [9.006, 0.955, 18.996], [0.415, 7.638, 19.41], [9.517, 6.24, 18.87], [7.366, 1.284, 23.203], [3.866, 6.534, 23.201], [4.06, 7.467, 19.36], [1.991, 3.722, 16.657], [2.358, 3.884, 13.3], [1.162, 8.279, 17.464], [9.114, 6.725, 14.066], [8.417, 0.07, 17.277], [2.257, 6.908, 16.692], [1.006, 9.529, 12.704], [4.927, 1.211, 15.053], [0.075, 3.154, 17.176], [0.998, 5.569, 16.663], [0.662, 4.016, 12.761], [7.402, 4.348, 13.975], [3.96, 6.601, 17.376], [6.406, 2.072, 15.626], [3.03, 5.338, 14.184], [5.584, 10.399, 20.634], [5.3, 3.542, 11.238], [5.684, 5.235, 17.151], [7.332, 1.586, 17.134], [6.969, 7.312, 11.671], [2.059, 1.366, 19.154], [10.283, 8.098, 14.852], [0.194, 2.343, 19.066], [2.614, 7.771, 15.071], [4.633, 0.014, 9.536], [3.961, 6.32, 21.046], [7.539, 9.022, 17.557], [8.952, 2.723, 11.996], [8.897, 8.539, 19.808], [3.082, 9.146, 19.608]]}, "structure_after_r2SCAN": {"cell_angstrom": [10.5, 10.5, 30.0], "elements": "O Si Si O O O Si O O O O Si O Si Si O Si Si O O O Si Si O O O O O O O O O Si O O O Si Si O O O Si O O O O Si O Si O Si O O O O Si O O Si Si O O Si Si O O Si O Si O O O Hf O O Hf O O Hf O O O Hf Hf Hf O O Hf O O Hf O O Hf O O O Hf O O O O O O Hf Hf O O O O O O O O O O O Hf Hf O O O O O O Hf Hf O O Hf O O Hf Hf Hf O O O O Hf O Hf Hf Hf In Ga O In Ga Ga O O O O O In O Ga O Ga In In O O O O In O Ga O O O O O", "tags": "110111100111101011111011101101111001010000000011000001100111110010010000122122112221122122111222111111122111211212221221112122122211222221111221111111111111111111111111111111", "positions_angstrom": [[3.2, 3.481, 11.492], [2.117, 8.348, 9.352], [0.545, 3.571, 8.87], [2.026, 1.206, 11.737], [10.399, 4.254, 10.205], [8.073, 2.131, 14.284], [3.663, 1.295, 15.281], [4.433, 6.752, 5.284], [5.133, 9.379, 5.78], [8.45, 9.001, 10.233], [4.815, 5.462, 9.527], [9.939, 4.026, 11.762], [7.997, 0.196, 12.484], [8.955, 9.348, 6.92], [6.069, 6.518, 12.76], [5.259, 4.156, 5.339], [0.78, 7.993, 11.957], [8.436, 7.562, 10.91], [1.871, 6.938, 12.495], [1.59, 2.476, 9.456], [10.367, 0.956, 13.309], [8.358, 6.497, 8.174], [3.109, 6.773, 13.564], [6.306, 1.997, 12.078], [4.091, 1.715, 9.991], [4.256, 7.725, 7.721], [8.811, 6.533, 9.729], [8.884, 5.118, 12.375], [6.817, 6.023, 8.097], [6.991, 6.502, 14.118], [9.665, 7.588, 12.078], [9.124, 4.747, 15.024], [6.88, 0.671, 11.341], [9.848, 2.943, 7.896], [9.446, 10.3, 8.134], [5.85, 4.906, 12.542], [4.066, 5.213, 5.718], [2.678, 2.163, 10.596], [5.896, 3.523, 7.75], [5.955, 1.586, 5.824], [10.474, 4.151, 5.607], [6.244, 3.152, 6.204], [1.408, 8.662, 7.957], [2.59, 8.597, 5.716], [10.284, 9.016, 5.995], [8.441, 7.936, 7.494], [8.852, 1.464, 13.023], [10.334, 0.28, 10.666], [6.064, 0.06, 6.438], [7.864, 3.404, 6.017], [1.165, 8.214, 6.424], [2.559, 4.74, 5.27], [1.379, 4.453, 7.773], [7.843, 0.962, 10.012], [4.571, 7.162, 12.933], [1.242, 4.994, 6.221], [0.971, 6.608, 6.253], [2.613, 6.779, 9.382], [0.691, 0.358, 12.034], [9.041, 10.418, 9.709], [5.77, 10.107, 10.932], [6.894, 4.078, 10.032], [9.262, 3.897, 6.682], [3.867, 6.323, 8.51], [3.167, 9.452, 9.792], [5.434, 0.229, 7.938], [4.122, 8.143, 6.123], [0.883, 8.254, 10.397], [6.134, 4.733, 8.811], [9.126, 5.378, 7.324], [7.634, 10.082, 6.281], [3.843, 5.244, 7.317], [2.468, -0.196, 20.275], [5.976, 7.404, 22.577], [5.975, 10.128, 22.383], [7.561, 2.061, 18.919], [9.476, 7.404, 22.575], [7.728, 4.918, 24.338], [7.737, 7.368, 18.542], [7.803, 6.028, 20.631], [9.478, 10.127, 22.384], [0.725, 2.477, 24.388], [9.476, 3.625, 23.965], [9.421, 4.728, 20.223], [4.225, 2.198, 18.832], [4.225, 4.918, 24.338], [9.474, 2.153, 22.575], [1.092, 9.246, 15.438], [4.225, 7.726, 24.39], [7.725, 2.476, 24.393], [9.585, 10.082, 20.349], [7.699, 0.562, 20.658], [2.636, 0.075, 15.302], [9.477, 8.874, 23.967], [0.726, 7.726, 24.39], [0.727, 10.169, 24.34], [6.037, 6.047, 18.774], [2.5, 4.743, 20.168], [9.028, 3.559, 18.448], [7.893, 5.921, 17.054], [3.87, 2.062, 16.748], [4.274, 0.704, 20.749], [0.65, 6.102, 20.756], [0.725, 4.919, 24.338], [2.476, 3.624, 23.964], [9.772, 4.742, 16.858], [2.454, 6.41, 18.98], [10.267, -0.091, 16.198], [7.726, 10.167, 24.34], [6.006, 3.463, 18.438], [7.666, 3.407, 20.524], [9.478, 4.878, 22.38], [2.973, 3.873, 18.37], [2.477, 10.127, 22.383], [5.976, 4.878, 22.382], [5.976, 2.153, 22.578], [0.738, 3.67, 20.076], [5.976, 3.625, 23.965], [7.725, 6.289, 22.864], [0.914, 8.98, 20.318], [2.87, 2.599, 14.53], [0.616, 0.913, 20.736], [2.476, 2.153, 22.575], [5.858, 0.924, 18.87], [4.226, 2.477, 24.391], [4.226, 1.038, 22.866], [6.035, 4.649, 20.286], [7.726, 7.726, 24.392], [2.475, 4.878, 22.382], [2.476, 8.874, 23.966], [6.178, 3.7, 15.366], [4.26, 3.516, 20.454], [0.725, 6.288, 22.864], [5.977, 8.875, 23.967], [0.724, 1.038, 22.865], [2.476, 7.405, 22.574], [4.226, 10.168, 24.341], [6.11, 8.478, 19.59], [9.335, 0.756, 18.675], [0.703, 7.437, 19.101], [9.808, 6.032, 18.574], [7.725, 1.039, 22.866], [4.225, 6.289, 22.864], [4.384, 7.286, 19.035], [2.353, 3.635, 16.355], [2.431, 3.785, 13.149], [1.392, 8.163, 17.224], [9.09, 6.602, 14.011], [8.674, -0.116, 16.966], [2.494, 6.795, 16.488], [1.103, 9.41, 12.7], [5.155, 0.956, 14.779], [0.443, 2.992, 16.832], [1.252, 5.441, 16.425], [0.708, 3.955, 12.741], [7.471, 4.135, 13.704], [4.249, 6.51, 17.049], [6.566, 1.874, 15.416], [3.101, 5.228, 14.063], [5.926, 10.184, 20.314], [5.299, 3.429, 11.11], [5.986, 5.121, 16.809], [7.572, 1.389, 16.873], [7.011, 7.253, 11.63], [2.408, 1.204, 18.85], [10.393, 7.888, 14.733], [0.524, 2.114, 18.677], [2.736, 7.69, 14.864], [4.666, -0.049, 9.526], [4.301, 6.105, 20.714], [7.816, 8.836, 17.268], [9.073, 2.645, 11.926], [9.236, 8.343, 19.49], [3.459, 8.985, 19.264]]}, "run_times": ["melt and quench of 2 cells with the learned potential PET-MAD, 64 runs (174 atoms): 2,272 to 5,808 s each on 4 vCPUs (AMD EPYC, Intel Xeon).", "r²SCAN relaxation, 127 runs (174 atoms): 98 to 1,355 s each on 16 vCPUs (AMD EPYC, Intel Xeon).", "HSE06 single point, 4 runs (174 atoms): 565 to 763 s each on 16 vCPUs (AMD EPYC)."]}